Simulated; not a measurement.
{"formula": "C2H8Br2Si2", "space_group": "Pbca", "property": "electric field gradients and quadrupole couplings", "method": {"name": "r²SCAN+rVV10", "program": "dft", "known_error": "In our tests on 74 crystals, 83 quadrupole couplings of various elements lay typically 10% from the measured ones, and within 25% four times in five, though small ones can be far off."}, "notes": ["The gradients are for atoms at rest. Vzz is the tensor's principal value of largest size. A coupling is the size of eQVzz/h, for the isotope's tabulated quadrupole moment Q (Stone, IAEA, INDC(NDS)-0833, 2021). A site's number counts its element's sites in the structure's order.", "Our tests had no ²H. Where water or a CH₃, NH₃ or NH₄ group turns, a measured coupling is an average, and can be far smaller.", "The remaining notes are on the crystal's structure and ground state.", "In a crystal of molecules, the gap in r²SCAN+rVV10 was typically 35 to 45% narrower than by G₀W₀ in our tests."], "values": {"sites": {"Si": {"Vzz_1e21_V_per_m2": 8.8, "asymmetry": 0.14}, "C": {"Vzz_1e21_V_per_m2": 1.07, "asymmetry": 0.54}, "H1": {"Vzz_1e21_V_per_m2": 2.74, "asymmetry": 0.04, "isotope": "2H", "quadrupole_coupling_size_MHz": 0.19, "highest_NQR_line_MHz": 0.144}, "H2": {"Vzz_1e21_V_per_m2": 1.4, "asymmetry": 0.01, "isotope": "2H", "quadrupole_coupling_size_MHz": 0.097, "highest_NQR_line_MHz": 0.073}, "H3": {"Vzz_1e21_V_per_m2": 1.39, "asymmetry": 0.02, "isotope": "2H", "quadrupole_coupling_size_MHz": 0.096, "highest_NQR_line_MHz": 0.072}, "H4": {"Vzz_1e21_V_per_m2": 2.76, "asymmetry": 0.04, "isotope": "2H", "quadrupole_coupling_size_MHz": 0.19, "highest_NQR_line_MHz": 0.145}, "Br": {"Vzz_1e21_V_per_m2": 40.5, "asymmetry": 0.07, "Vzz_axis": "towards a neighbouring Si", "isotope": "79Br", "quadrupole_coupling_size_MHz": 302, "highest_NQR_line_MHz": 151}}}, "structure": {"cell": {"a": 7.876, "b": 9.843, "c": 9.869}, "sites": [["Si", "8c", 0.0395, 0.1907, 0.127], ["C", "8c", 0.073, 0.0518, 0.0016], ["H", "8c", 0.0904, 0.0988, 0.9019], ["H", "8c", 0.1249, 0.7613, 0.39], ["H", "8c", 0.1816, 0.2112, 0.636], ["H", "8c", 0.1936, 0.0022, 0.026], ["Br", "8c", 0.0244, 0.0907, 0.3324]], "relaxed_in": "r²SCAN+rVV10", "starting_structure": "a measured one from the Crystallography Open Database"}, "ground_state": {"method": "r²SCAN+rVV10", "program": "dft", "energy_above_hull_meV_per_atom": 80, "magnetic_order": "none"}, "notes_on_the_results": {"notes": ["Among the atoms of Br, Vzz lies along 4 different directions.", "By Löwdin's projections, Br's p orbital along the axis of Vzz holds 1.51 electrons, and the two across it 1.92 each on average. These counts move charge from anions to cations, so they compare only between sites with like neighbours, and to about 0.03 electron. In our tests such counts followed large changes of a gradient, but not always those of about 10%.", "The remaining notes are on the crystal's structure and ground state.", "Its volume ends 5% smaller than in the measured structure from which it began. The calculation leaves out thermal and zero-point expansion."]}, "run_times": {"this_property": ["r²SCAN+rVV10 single point with electric field gradients (56 atoms, 54 k-points): 16 s on 16 vCPUs (AMD EPYC).", "r²SCAN+rVV10 single point (56 atoms, 54 k-points): 29 s on 16 vCPUs (AMD EPYC).", "Together these used 12 vCPU-minutes."]}}